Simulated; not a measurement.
{"formula": "C10H8N2O5", "space_group": "Ima2", "property": "band gap", "method": {"name": "HSE06, without phonons or spin–orbit coupling, but for the values that name the coupling", "program": "dft", "known_error": ""}, "notes": ["Coordinates of k are in the reciprocal axes of the conventional cell."], "values": {"band_gap_eV": 2.1, "gap_type": "direct", "valence_top_at": "zone-boundary point k = (0, 0.5, 0.5)", "conduction_bottom_at": "zone-boundary point k = (0, 0.5, 0.5)", "least_direct_gap_eV": 2.1, "band_gap_with_spin_orbit_eV": 2.1}, "structure": {"cell": {"a": 5.959, "b": 9.065, "c": 17.509}, "sites": [["C", "4b", 0.25, 0.039, 0], ["C", "4b", 0.25, 0.1361, 0.0693], ["C", "4b", 0.25, 0.1694, 0.9535], ["C", "4b", 0.25, 0.2327, 0.518], ["C", "4b", 0.25, 0.5579, 0.2407], ["C", "4b", 0.25, 0.5735, 0.8444], ["C", "4b", 0.25, 0.6092, 0.166], ["C", "4b", 0.25, 0.6567, 0.3014], ["C", "4b", 0.25, 0.6937, 0.786], ["C", "4b", 0.25, 0.7403, 0.6537], ["H", "4b", 0.25, 0.0595, 0.7523], ["H", "4b", 0.25, 0.207, 0.3634], ["H", "4b", 0.25, 0.5336, 0.1179], ["H", "4b", 0.25, 0.5302, 0.9584], ["H", "4b", 0.25, 0.5355, 0.7], ["H", "4b", 0.25, 0.617, 0.3598], ["H", "4b", 0.25, 0.6899, 0.5973], ["H", "4b", 0.25, 0.7198, 0.9339], ["O", "4b", 0.25, 0.0565, 0.3208], ["O", "4b", 0.25, 0.0971, 0.5277], ["O", "4b", 0.25, 0.1194, 0.1392], ["O", "4b", 0.25, 0.1854, 0.8793], ["O", "4b", 0.25, 0.596, 0.488], ["N", "4b", 0.25, 0.6124, 0.917], ["N", "4b", 0.25, 0.6477, 0.713]], "relaxed_in": "r²SCAN+rVV10", "starting_structure": "a measured one from the Crystallography Open Database"}, "ground_state": {"method": "r²SCAN+rVV10", "program": "dft", "energy_above_hull_meV_per_atom": 262, "band_gap_eV": 1.38, "magnetic_order": "none"}, "notes_on_the_results": {"notes": ["Spin–orbit coupling doesn't change the gap in r²SCAN on this structure, and so is taken not to change HSE06's.", "The remaining notes are on the crystal's structure and ground state.", "Its volume ends 6% smaller than in the measured structure from which it began. The calculation leaves out thermal and zero-point expansion."]}, "run_times": {"this_property": ["HSE06 single point with band energies (50 atoms, 45 k-points, bands at 5 k-points): 49 s on 32 vCPUs (AMD EPYC).", "r²SCAN single point (50 atoms, 24 k-points): 24 s on 4 vCPUs (Intel Xeon).", "r²SCAN single point (50 atoms, 96 k-points): 14 s on 16 vCPUs (AMD EPYC).", "r²SCAN single point with band energies, 3 runs (50 atoms, 24 k-points): from 16 s (bands at 46 k-points) to 20 s (bands at 40 k-points) on 16 vCPUs (AMD EPYC), summing to 52 s.", "r²SCAN+SOC single point with band energies (50 atoms, 24 k-points, with a search for the band edges over many further k-points): 81 s on 16 vCPUs (AMD EPYC).", "Together these used 67 vCPU-minutes.", "Of these, the runs added for a study of the band edges with spin–orbit coupling (methods run: r²SCAN, r²SCAN+SOC) used 41 vCPU-minutes.", "A calculation may also rest on runs that weren't added for it."]}}